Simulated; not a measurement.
{"formula": "TiO2", "space_group": "Pbca", "property": "core-level shift in X-ray photoemission", "of": {"line": "O 1s", "reference": "IrO₂, in space group 136"}, "method": {"name": "r²SCAN without spin–orbit coupling, with a core electron taken out of one atom in a supercell of 96 atoms, and the valence electrons relaxed (ΔSCF). Our own script subtracts the reference crystal's result", "program": "VASP 6.6.1, with our DFT code and pydefect 0.10.1 for a charged supercell's images", "known_error": "In our tests on 16 lines of oxides with a gap, 11 shifts were 0.4 to 1.5 eV above the measured ones, by 1.1 on average, and the others, which were Ti's and those of the narrow-gap Bi₂O₂Se, were up to 0.8 below them."}, "notes": ["The hole leaves the supercell charged. The screening part includes a correction of +0.32 eV for its periodic images, with the electrons' permittivity of 6.2 to 6.8 that our DFT code gives in r²SCAN.", "Counted from the valence band's top, as the known error's measurements of such crystals are too, a shift tells as much of that top as of the atom's charge. Counted from the Fermi level, as most spectra are, the line would lie higher by up to that top's real distance from the conduction band. The top is r²SCAN's, whose error differs between kinds of state, so a small shift between two crystals with unlike tops may be the functional's.", "The sites of O are numbered as the structure lists them, and a value without a site is the mean over its atoms.", "A positive shift is a higher binding energy than the reference's. The initial-state part is from the level's depth in the ground state, and the screening part is positive where the hole is screened less well than in the reference. Satellites, vibrations and surfaces are left out.", "The level's depth is from the crystal's own cell, and the screening part from two runs of the supercell with the same settings, with the hole and without. There the hole's atom is a species of its own, and the others may have softer PAW files.", "The reference was calculated at its measured structure.", "The remaining notes are on the crystal's structure and ground state.", "The gap in r²SCAN is typically 20 to 30% too narrow, by our tests."], "structure": {"cell": {"a": 5.136, "b": 9.188, "c": 5.453}, "sites": [["Ti", "8c", 0.1382, 0.129, 0.0945], ["O", "8c", 0.0354, 0.7303, 0.11], ["O", "8c", 0.1829, 0.5102, 0.3509]], "relaxed_in": "r²SCAN", "starting_structure": "a measured one from the Crystallography Open Database"}, "values": {"binding_energy_from_the_valence_band_top_eV": 527.7, "binding_energy_shift_eV": -2.3, "initial_state_part_eV": -3.31, "screening_part_eV": 1.01, "binding_energy_from_the_valence_band_top_by_site_eV": {"O1": 527.72, "O2": 527.69}, "binding_energy_shift_by_site_eV": {"O1": -2.28, "O2": -2.31}, "initial_state_part_by_site_eV": {"O1": -3.31, "O2": -3.3}, "screening_part_by_site_eV": {"O1": 1.03, "O2": 0.99}, "counted_from": "the valence band's top", "reference_counted_from": "the Fermi level"}, "ground_state": {"method": "r²SCAN", "program": "our DFT code", "energy_above_hull_meV_per_atom": 0, "magnetic_order": "none"}, "run_times": {"this_property": ["Our DFT code, r²SCAN DFPT permittivity and Born charges with their ground state (24 atoms, 72 k-points, 576-point k-mesh for the field's response in a reduced basis): 8.7 min on 16 vCPUs (AMD EPYC).", "pydefect, image-charge correction: 1 s on 4 vCPUs (Intel Xeon).", "Its runs, timed or not, include those on its reference."]}}